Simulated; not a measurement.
{"material": "amorphous Si₀.₇Hf₀.₃O₂ on Ga₂AsP", "family": "amorphous insulators on silicon, germanium and other cubic channels", "design": {"channel": "Ga2AsP", "host": "Si", "guest": "Hf", "share": 0.3, "nitrogen": 0}, "what": "band alignment of amorphous Si₀.₇Hf₀.₃O₂ and Ga₂AsP(001), as the mean of 10 stacks", "method": "A stack is periodic, with two abrupt interfaces on Ga₂AsP(001), and has no native oxide, interlayer, hydrogen or fixed charge. Both of the channel's faces end in Ga. The insulator has just enough extra anions to take the electrons of the faces' cut bonds. The channel is an unstrained, ordered cell of eight atoms, and not a random alloy. The insulator was melted and quenched between the faces by the learned potential PET-MAD, with every mass set to 25 u, under restraints that keep the channel whole, its back bonds free of anions, the anions apart and the film unpolarised. Then r²SCAN relaxed it for up to about eight steps at one k-point, with the channel's inner planes held, and lined up the two sides by the potentials at their atoms. The insulator's edges are medians over 6 cells of the glass alone, which PET-MAD quenched and r²SCAN relaxed. They are from PBE0 with 1/ε∞ of exact exchange, in one snapshot of PET-MAD's zero-point and 300 K vibrations. The channel's edges are HSE06's at r²SCAN's lattice, with the valence edge raised as spin–orbit coupling raises r²SCAN's. The code is our DFT code, but for the channel's lattice and spin–orbit shift and the glass's ε∞, which are VASP's. The optical permittivity is from r²SCAN in VASP.", "check_against_measurements": {"summary": "This method failed its check, against internal photoemission from one group on 12 channels and photoemission from seven groups on silicon. Between channels, a change in the insulator's conduction edge over the channel's valence edge was 0.68 eV off (root mean square), where 0.5 was allowed and predicting no change gives 0.70. A change of insulator was 0.69 eV off for electrons, against 0.64, and 0.87 for holes, against 0.92. Without silica, both were about twice as far off as predicting no change. Against internal photoemission, the conduction edges of insulators other than silica lay 0.5 eV too low on silicon, on average, and 0.5 eV too high on germanium. Barriers for holes were 0.7 eV too high on average, and Al₂O₃'s and HfO₂'s on silicon 0.9 to 2.3 eV too high. Nine of the alloy channels weren't compared, SiGe among them. The channel's gap, which the barrier for electrons subtracts, is unchecked, as are the density, the permittivity and the bonds.", "properties": {}}, "caveats": ["The potential feels no long-range field, and it sets where the ions near the interface end up, and so the interface's dipole. Melting eight pairs again in r²SCAN moved their mean barriers by up to 0.7 eV, and the standard errors leave that out.", "A stack has a gap if r²SCAN gives it over 0.3 eV at its one k-point. The others are averaged in, and the mean is unsound if they are the majority.", "By our own rule, a cell is partly crystallised if its cations' strongest Bragg peak is over half a perfect crystal's. Glassy ones have 0.15 to 0.4 of it, and some lie between.", "The hybrid's gaps of these glasses can miss those of real films by about 2 eV either way. Silica's is 9.9 eV against a measured 8.9 (Afanas'ev and Stesmans, 2000)."], "percent_of_stacks_with_a_gap": 100.0, "channel_gap_ev": 1.815, "values": {"electron_barrier_ev": 2.829, "hole_barrier_ev": 3.803, "insulator_gap_ev": 8.446, "density_g_cm3": 3.711, "optical_permittivity": 2.463}, "standard_errors_of_sampling": {"electron_barrier_ev": 0.135, "hole_barrier_ev": 0.131, "insulator_gap_ev": 0.144, "density_g_cm3": 0.089, "optical_permittivity": 0.04}, "standard_deviation_between_stacks_ev": 0.305, "with_the_glass_edges_from": {"r2scan": {"electron_barrier_ev": 1.833, "hole_barrier_ev": 1.743}, "hse06": {"electron_barrier_ev": 2.127, "hole_barrier_ev": 2.553}, "dielectric_dependent_pbe0_at_rest": {"electron_barrier_ev": 3.044, "hole_barrier_ev": 3.95}}, "partly_crystallised_but_counted_with_the_rest": {"stacks": "0 of 10", "cells_of_the_glass": "0 of 6"}, "definitions": "The barrier for holes is the channel's valence edge less the insulator's, and that for electrons is the insulator's conduction edge less the channel's. By our own rule, the glass's valence edge passes over one filled level for every 20 anions, which in oxides usually puts it 0.2 to 0.7 eV under the highest, and with nitrogen can put it further. Its conduction edge passes over up to as many empty levels that are spread over fewer than ten atoms.", "run_times": ["r²SCAN and HSE06 on the channel's crystal in our DFT code (8 atoms): 49 s on 16 vCPUs (AMD EPYC).", "melt, quench and vibrations of the glass with PET-MAD, 6 runs (111 atoms): 2,100 to 2,562 s each on 4 vCPUs (AMD EPYC).", "r²SCAN relaxation of the glass in our DFT code, 6 runs (111 atoms): 136 to 384 s each on 16 vCPUs (AMD EPYC, Intel Xeon).", "levels of the glass in our DFT code, once with HSE06 and twice with dielectric-dependent PBE0, 6 runs (111 atoms): 381 to 595 s each on 16 vCPUs (AMD EPYC, Intel Xeon).", "melt and quench of the insulator on the channel with PET-MAD, 10 runs (232 atoms): 593 to 1,825 s each on 16 vCPUs (AMD EPYC, Intel Xeon).", "r²SCAN relaxation of the stack in our DFT code, 10 runs (232 atoms): 193 to 755 s each on 16 vCPUs (AMD EPYC, Intel Xeon)."]}